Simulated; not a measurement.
{"formula": "Zn2SnF6", "space_group": "P-31m", "property": "band gap under pressure", "method": {"name": "r²SCAN, from cells of slightly less and more volume with the shape and atoms relaxed, at 0 K", "program": "dft", "known_error": "In our tests of r²SCAN on nine mostly stiff crystals without moments, the gap's dE/d ln V was on average 1.0 eV from the measured one and its dE/dP 7 meV per GPa, though a soft crystal's error per GPa can be many times that."}, "notes": ["The slopes leave out spin–orbit coupling, which can change them.", "The remaining notes are on the crystal's structure and ground state.", "The gap of a halide in r²SCAN is typically 25 to 35% too narrow, by our tests."], "structure": {"cell": {"a": 5.332, "c": 5.109}, "sites": [["Zn", "2c", "1/3", "2/3", 0], ["Sn", "1b", 0, 0, 0.5], ["F", "6k", 0.3628, 0, 0.2165]], "relaxed_in": "r²SCAN", "starting_structure": "a calculated one from the Alexandria database"}, "values": {"gap_slope_with_pressure_meV_per_GPa": -59.4, "gap_slope_with_log_volume_eV": 4.39, "least_direct_gap_slope_with_log_volume_eV": 3.84, "hydrostatic_bulk_modulus_GPa": 73.9}, "ground_state": {"method": "r²SCAN", "program": "dft", "energy_above_hull_meV_per_atom": 48, "band_gap_eV": 3.52, "band_gap_with_spin_orbit_eV": 3.5, "magnetic_order": "none"}, "notes_on_the_results": {"notes": ["With 2% less and more volume (steps of 0.02 in ln V), and the shape and atoms relaxed, the pressure changes by +1.52 and −1.44 GPa, which is a bulk modulus of 73.9 GPa. Each 1% of volume changes a by 0.16% and c by 0.68%.", "The r²SCAN gap changes by −90 meV when squeezed and by +86 meV when stretched, so dE/d ln V is 4.39 eV and dE/dP is −59.4 meV per GPa.", "The least direct gap changes by −78 meV when squeezed and by +76 meV when stretched, so its dE/d ln V is 3.84 eV and its dE/dP is −51.9 meV per GPa."]}, "run_times": {"this_property": ["r²SCAN relaxation in a fixed cell, 7 runs (9 atoms, 392 k-points): from 3 s (1 step) to 9 s (4 steps) on 16 vCPUs (AMD EPYC), summing to 47 s.", "r²SCAN single point with band energies, 3 runs (9 atoms, bands at 40 k-points): from 8 s (96 k-points) to 8 s (81 k-points) on 4 vCPUs (AMD EPYC), summing to 24 s.", "Together these used 14 vCPU-minutes."]}}